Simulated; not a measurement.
{"formula": "InCl2", "space_group": "Pnna", "property": "band gap", "method": {"name": "HSE06, without phonons or spin–orbit coupling, but for the values that name the coupling", "program": "dft", "known_error": "In our tests on 31 oxides and halides of Zn, Cd, Ga, In, Ge, Sn or Sb, HSE06's gap was nearly always narrower than the measured one, by 0.55 eV on average."}, "structure": {"cell": {"a": 7.658, "b": 9.663, "c": 9.77}, "sites": [["In", "4c", 0.25, 0, 0.1863], ["In", "4d", 0.6879, 0.25, 0.25], ["Cl", "8e", 0.002, 0.0525, 0.323], ["Cl", "8e", 0.1525, 0.688, 0.4517]], "relaxed_in": "r²SCAN+rVV10", "starting_structure": "a calculated one from the Materials Project"}, "values": {"band_gap_eV": 3.41, "gap_type": "direct", "valence_top_at": "Γ", "conduction_bottom_at": "Γ", "least_direct_gap_eV": 3.41, "band_gap_with_spin_orbit_eV": 3.41}, "ground_state": {"method": "r²SCAN+rVV10", "program": "dft", "energy_above_hull_meV_per_atom": 54, "band_gap_eV": 2.78, "magnetic_order": "none"}, "notes_on_the_results": {"notes": ["Spin–orbit coupling doesn't change the gap in r²SCAN on this structure, and so is taken not to change HSE06's.", "The remaining notes are on the crystal's structure and ground state.", "Another structure of this formula, one built by analogy with a form of TlCl₂, in space group I4_1/a, lies 9 meV per atom below the crystal."]}, "run_times": {"this_property": ["HSE06 single point with band energies (24 atoms, 3×3×3 k-mesh, bands at 8 k-points): 22 s on 32 vCPUs (AMD EPYC).", "r²SCAN single point (24 atoms, 3×3×3 k-mesh): 36 s on 4 vCPUs (Intel Xeon).", "r²SCAN single point (24 atoms, 54 k-points): 7 s on 16 vCPUs (Intel Xeon).", "r²SCAN single point with band energies (24 atoms, 3×3×3 k-mesh, bands at 47 k-points): 19 s on 16 vCPUs (Intel Xeon).", "r²SCAN single point with band energies (24 atoms, 3×3×3 k-mesh, bands at 4 k-points): 36 s on 4 vCPUs (Intel Xeon).", "r²SCAN+SOC single point with band energies (24 atoms, 3×3×3 k-mesh, with a search for the band edges over many further k-points): 28 s on 16 vCPUs (Intel Xeon).", "Together these used 31 vCPU-minutes.", "Of these, the runs added for a study of the band edges with spin–orbit coupling (methods run: r²SCAN, r²SCAN+SOC) used 19 vCPU-minutes.", "A calculation may also rest on runs that weren't added for it."]}}